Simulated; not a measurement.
{"property": "hyperfine couplings of a paramagnetic defect, as ESR and ENDOR would see them", "host": "α-quartz SiO₂", "formula": "SiO2", "defect": "Hf on a site of Si next to an interstitial H", "symbol": "Hf_Si–H_i", "charge": 0, "spin_S": "1/2", "method": "Every coupling is calculated by DFT, and not measured, in the plane-wave PAW program VASP 6.6.1 (a patched build), with the tensors as in Szász, Hornos, Marsman and Gali (Phys. Rev. B 88, 075202). Each is under its method's name: the screened hybrid HSE06; DD-PBE0, an unscreened hybrid with a share of 1/ε∞ = 0.417 of exact exchange (with ε∞ from r²SCAN in our DFT code); the meta-GGA r²SCAN; or the GGA PBEsol. With less exact exchange a trapped carrier tends to spread further. The cell has 144 sites, on r²SCAN's lattice from our DFT code, with the Γ point alone, a cutoff of 400 eV and the PAW files H, Hf_sv, O and Si_GW. The starting structure and the spin came from an earlier search over sites, shapes and spins, in r²SCAN and HSE06 in our DFT code. HSE06 relaxed it at that spin, aiming at forces under 0.05 eV/Å. Each method was then made self-consistent at that one structure and spin, from HSE06's orbitals. The contact term includes VASP's perturbative term for the core's polarisation at O, which VASP finds with a GGA's potential in every method. It leaves out the frozen core's polarisation at Hf and Si. No quadrupole coupling is given for Hf, as the field gradient there depends too much on the PAW file or on spin–orbit coupling. The calculation is scalar-relativistic, with no spin–orbit coupling, and so has no g shift and no orbital term. It has no vibrations either. Nuclear spins, moments and abundances are from EasySpin's table, after Stone (IAEA INDC(NDS)-0658 and 0650).", "lab_check": "For nuclei other than transition-metal guests' own, the method passed its check against 73 measured couplings of 45 centres: HSE06's median error in a coupling's size was 7%, with 65 within 30%. DD-PBE0's was 7%, r²SCAN's 10% and PBEsol's 19%. HSE06's median error in 16 measured quadrupole couplings' sizes was 8%, and 58 of 71 centres had the point group of their source's model. Signs weren't checked, and many of the measured values were read from abstracts or from others' tables. Another 8 measured centres have no finished calculation.", "known_error": "In tests in HSE06 on a few centres, the largest coupling of the atom with the most spin changed by up to 7% in a cell twice as large (5 centres, in SiC, AlN, Si₃N₄ and HfO₂), by up to 3% with a higher cutoff and finer grids (9 centres), and by under 1% when relaxed further (10). In the first two of those tests, weaker couplings changed by up to 11% and 6%. All of those were at the Γ point. For five more centres in smaller cells of InGaZnO₄, In₂O₃ and ZnO, three of them at a mean-value point, the higher cutoff and finer grids changed none by over 4%. In narrower gaps the spin reaches further, and the errors are larger: for Se⁺ in Si, in PBEsol, 512 sites on a mesh changed the nearest Si's coupling by about 20%, and a weaker one by over a factor of two. Each PAW file was tested on a few small radicals or free ions, against all-electron X2C in PySCF in the same functional, with the coupling's operator by our own code. Each isotope below has VASP's error in a for the worst test with s-like spin, and for the worst with pure p or d spin, whose a comes from polarisation alone, where there was such a test. Those errors are percentages of the all-electron HSE06 value, and a positive one lies on the side away from zero. With p or d spin, much of r²SCAN's and PBEsol's difference from HSE06 in a is this error in the core's treatment, so b and the atoms' spins compare the functionals more fairly. The field gradients weren't tested in that way. Quadrupole couplings of B, Zn, Ga, Ge and In may be somewhat off. Searching 61 defects again, with three times the random moves, found a lower state at 7 of their 183 stable charges (4%).", "definitions": "Couplings are for H = S·A·I, with the state's whole spin S, and include the sign of the isotope's magnetic moment. The isotropic part a is the contact term. The axial part b is half of the dipolar principal value of largest size, so an axial tensor has a + 2b along its axis and a − b across it. At g = 2, 28.0 MHz splits a line by 1 mT. Vzz is the electric field gradient's principal value of largest size, and η is |Vxx − Vyy|/|Vzz|. In the methods other than HSE06, b and Vzz are from the principal values whose axes lie nearest to HSE06's. An atom's spin is the net spin, in electrons, of all the space that is nearer to it than to any other atom, so a vacancy's is shared among its neighbours. The parts by angular momentum are those within its PAW sphere, which misses much of a diffuse orbital and can take in some of a neighbour's. Places are in Å from the defect's middle. They and the axes are in the Cartesian frame of the primitive cell below. A small v is a vacancy.", "notes": ["In the search this charge was never the lowest, at any Fermi level in the gap, so it would be seen only out of equilibrium, as after light or irradiation."], "structure_in_HSE06": {"in_words": "One Hf lies on a 4-fold site of Si, with 4 O at 1.91 to 1.93 Å and 1 H at 2.34 Å. One H lies between the sites, with 6 O at 2.30 to 2.53 Å, 1 Hf at 2.34 Å and 1 Si at 2.69 Å. Those two atoms are 2.34 Å apart.", "atoms_as_element_x_y_z_spin": ["Hf -0.87 0.68 0.39 0.01", "H 0.87 -0.68 -0.39 0.81", "O -1.97 -0.69 -0.36 0.01", "O 0.22 1.44 -1.00 0.04", "O -1.97 2.07 1.12 0.01", "O 0.24 0.04 1.84 0.04"]}, "spin_on_all_atoms_by_element": {"HSE06": {"H": 0.81, "Hf": 0.01, "O": 0.18, "Si": 0.0}, "DD-PBE0": {"H": 0.82, "Hf": 0.01, "O": 0.17, "Si": 0.0}, "r²SCAN": {"H": 0.79, "Hf": 0.01, "O": 0.19, "Si": 0.0}, "PBEsol": {"H": 0.76, "Hf": 0.01, "O": 0.21, "Si": 0.01}}, "isotopes": {"¹H": {"I": "1/2", "γ/2π_MHz/T": 42.577, "natural_abundance_percent": 99.9885, "tests_on_radicals": {"with s-like spin": {"all_electron_a_in_HSE06_MHz": 1440, "VASP's_error_percent": {"HSE06": 0, "r²SCAN": 1, "PBEsol": 0}}}}, "¹⁷⁷Hf": {"I": "7/2", "γ/2π_MHz/T": 1.728, "Q_barn": 3.37, "natural_abundance_percent": 18.6, "tests_on_radicals": {"with pure d spin": "none", "with s-like spin": {"all_electron_a_in_HSE06_MHz": 511, "VASP's_error_percent": {"HSE06": 10, "r²SCAN": 10, "PBEsol": 12}}, "VASP's_error_in_b_in_HSE06_percent": -7}}, "¹⁷O": {"I": "5/2", "γ/2π_MHz/T": -5.774, "Q_barn": -0.0256, "natural_abundance_percent": 0.038, "tests_on_radicals": {"with s-like spin": {"all_electron_a_in_HSE06_MHz": -275, "VASP's_error_percent": {"HSE06": 3, "r²SCAN": 15, "PBEsol": 6}}, "with pure p spin": {"all_electron_a_in_HSE06_MHz": -58.8, "VASP's_error_percent": {"HSE06": 5, "r²SCAN": 69, "PBEsol": 19}}, "VASP's_error_in_b_in_HSE06_percent": 2}}, "²⁹Si": {"I": "1/2", "γ/2π_MHz/T": -8.465, "natural_abundance_percent": 4.6832, "tests_on_radicals": {"with s-like spin": {"all_electron_a_in_HSE06_MHz": -416, "VASP's_error_percent": {"HSE06": 1, "r²SCAN": -5, "PBEsol": 2}}, "with pure p spin": {"all_electron_a_in_HSE06_MHz": -145, "VASP's_error_percent": {"HSE06": 3, "r²SCAN": -15, "PBEsol": 8}}, "VASP's_error_in_b_in_HSE06_percent": -1}}}, "about_the_shells": "No symmetry was imposed on the runs. The approximate point group has those of the crystal's operations that keep the nearby atoms within 0.07 Å (0.2 Å in a flexible network, if its bonds match), and the main spins and their couplings within 15%, in HSE06 or on a mesh if one was run. Spins and tensors are averaged over it, since the supercell and its k-point often have less symmetry than the defect. Where they split like nuclei by more than that, the group found is too low. A shell is the nuclei of one element that lie about as far from the defect's middle and whose principal values match within about 5% of the largest, by symmetry or by chance. Its values are their mean, and its place, neighbours and axis are those of one of them. Only the defect's own atoms, those with the most spin and the most strongly coupled are given, and none that lies nearly as close to the defect's image in the next cell. The values are for one frozen structure, whose spin can be gathered on fewer atoms than ESR finds. A real centre that hops or tunnels between like distortions shows their average, and one on another of the host's sites may differ.", "approximate_point_group": "C1", "shells": [{"nucleus": "¹H", "count": 1, "role": "the defect's own and the one with the most spin in HSE06", "place_Å": "0.87 -0.68 -0.39", "neighbours": "6 O at 2.30 to 2.53 Å and 1 Hf at 2.34 Å", "spin_on_each_atom": {"HSE06": 0.81, "DD-PBE0": 0.823, "r²SCAN": 0.793, "PBEsol": 0.763}, "spin_in_its_sphere_in_HSE06": {"s": 0.373, "p": 0.001}, "isotropic_a_MHz": {"HSE06": 1397, "DD-PBE0": 1413, "r²SCAN": 1394, "PBEsol": 1276}, "axial_b_MHz": {"HSE06": 5.03, "DD-PBE0": 5.11, "r²SCAN": 5.01, "PBEsol": 4.91}, "principal_values_in_HSE06_MHz": [1407, 1393, 1391], "axis_of_b_in_HSE06": "0.84 -0.44 -0.31"}, {"nucleus": "¹⁷⁷Hf", "count": 1, "role": "the defect's own", "place_Å": "-0.87 0.68 0.39", "from_the_nearest_atom_with_the_most_spin_Å": 2.34, "neighbours": "4 O at 1.91 to 1.93 Å and 1 H at 2.34 Å", "spin_on_each_atom": {"HSE06": 0.009, "DD-PBE0": 0.008, "r²SCAN": 0.007, "PBEsol": 0.013}, "spin_in_its_sphere_in_HSE06": {"p": 0.002, "d": 0.002}, "isotropic_a_MHz": {"HSE06": -0.9, "DD-PBE0": -1.33, "r²SCAN": -2.65, "PBEsol": 3.48}, "axial_b_MHz": {"HSE06": 4.21, "DD-PBE0": 4.08, "r²SCAN": 4.14, "PBEsol": 4.51}, "principal_values_in_HSE06_MHz": [7.51, -5.3, -4.9], "axis_of_b_in_HSE06": "-0.57 0.69 0.45"}, {"nucleus": "¹⁷O", "count": 1, "place_Å": "0.22 1.44 -1.00", "from_the_nearest_atom_with_the_most_spin_Å": 2.3, "neighbours": "1 Si at 1.60 Å and 1 Hf at 1.92 Å", "spin_on_each_atom": {"HSE06": 0.038, "DD-PBE0": 0.036, "r²SCAN": 0.042, "PBEsol": 0.045}, "spin_in_its_sphere_in_HSE06": {"s": 0.005, "p": 0.031}, "isotropic_a_MHz": {"HSE06": -40.3, "DD-PBE0": -41.0, "r²SCAN": -45.8, "PBEsol": -40.2}, "core's_part_of_a_in_HSE06_MHz": 4.64, "axial_b_MHz": {"HSE06": -6.49, "DD-PBE0": -6.32, "r²SCAN": -7.19, "PBEsol": -7.08}, "principal_values_in_HSE06_MHz": [-53.3, -33.9, -33.7], "axis_of_b_in_HSE06": "-0.49 0.87 -0.08", "quadrupole_coupling_eQVzz/h_MHz": {"HSE06": -2.9, "DD-PBE0": -2.97, "r²SCAN": -2.66, "PBEsol": -2.67}, "η_in_HSE06": 0.11}, {"nucleus": "¹⁷O", "count": 2, "place_Å": "0.80 -2.45 1.13", "from_the_nearest_atom_with_the_most_spin_Å": 2.33, "neighbours": "2 Si at 1.61 to 1.62 Å", "spin_on_each_atom": {"HSE06": 0.025, "DD-PBE0": 0.024, "r²SCAN": 0.028, "PBEsol": 0.03}, "spin_in_its_sphere_in_HSE06": {"s": 0.002, "p": 0.021}, "isotropic_a_MHz": {"HSE06": -16.9, "DD-PBE0": -17.8, "r²SCAN": -19.5, "PBEsol": -16.1}, "core's_part_of_a_in_HSE06_MHz": 3.43, "axial_b_MHz": {"HSE06": -4.83, "DD-PBE0": -4.72, "r²SCAN": -5.42, "PBEsol": -5.24}, "principal_values_in_HSE06_MHz": [-26.6, -12.1, -12.1], "axis_of_b_in_HSE06": "0.00 -0.70 0.71", "quadrupole_coupling_eQVzz/h_MHz": {"HSE06": -5.33, "DD-PBE0": -5.42, "r²SCAN": -5.09, "PBEsol": -5.03}, "η_in_HSE06": 0.17}, {"nucleus": "¹⁷O", "count": 1, "place_Å": "0.24 0.04 1.84", "from_the_nearest_atom_with_the_most_spin_Å": 2.43, "neighbours": "1 Si at 1.60 Å and 1 Hf at 1.93 Å", "spin_on_each_atom": {"HSE06": 0.036, "DD-PBE0": 0.035, "r²SCAN": 0.039, "PBEsol": 0.043}, "spin_in_its_sphere_in_HSE06": {"s": 0.001, "p": 0.032}, "isotropic_a_MHz": {"HSE06": -9.58, "DD-PBE0": -11.0, "r²SCAN": -11.9, "PBEsol": -7.39}, "core's_part_of_a_in_HSE06_MHz": 5.47, "axial_b_MHz": {"HSE06": -6.98, "DD-PBE0": -6.81, "r²SCAN": -7.63, "PBEsol": -7.49}, "principal_values_in_HSE06_MHz": [-23.5, -2.69, -2.5], "axis_of_b_in_HSE06": "-0.37 0.29 0.89", "quadrupole_coupling_eQVzz/h_MHz": {"HSE06": -2.82, "DD-PBE0": -2.91, "r²SCAN": -2.6, "PBEsol": -2.57}, "η_in_HSE06": 0.22}, {"nucleus": "¹⁷O", "count": 1, "place_Å": "3.31 -0.41 -0.27", "from_the_nearest_atom_with_the_most_spin_Å": 2.46, "neighbours": "2 Si at 1.61 Å", "spin_on_each_atom": {"HSE06": 0.015, "DD-PBE0": 0.015, "r²SCAN": 0.017, "PBEsol": 0.018}, "spin_in_its_sphere_in_HSE06": {"s": 0.002, "p": 0.012}, "isotropic_a_MHz": {"HSE06": -16.0, "DD-PBE0": -16.1, "r²SCAN": -18.6, "PBEsol": -16.6}, "core's_part_of_a_in_HSE06_MHz": 1.75, "axial_b_MHz": {"HSE06": -2.83, "DD-PBE0": -2.75, "r²SCAN": -3.18, "PBEsol": -3.07}, "principal_values_in_HSE06_MHz": [-21.7, -13.2, -13.2], "axis_of_b_in_HSE06": "1.00 0.02 -0.09", "quadrupole_coupling_eQVzz/h_MHz": {"HSE06": -5.39, "DD-PBE0": -5.48, "r²SCAN": -5.13, "PBEsol": -5.09}, "η_in_HSE06": 0.22}, {"nucleus": "¹⁷O", "count": 1, "place_Å": "2.16 -1.06 -2.53", "from_the_nearest_atom_with_the_most_spin_Å": 2.53, "neighbours": "2 Si at 1.61 Å", "spin_on_each_atom": {"HSE06": 0.014, "DD-PBE0": 0.013, "r²SCAN": 0.015, "PBEsol": 0.016}, "spin_in_its_sphere_in_HSE06": {"s": 0.001, "p": 0.012}, "isotropic_a_MHz": {"HSE06": -4.23, "DD-PBE0": -4.68, "r²SCAN": -4.94, "PBEsol": -3.79}, "core's_part_of_a_in_HSE06_MHz": 2.01, "axial_b_MHz": {"HSE06": -2.88, "DD-PBE0": -2.81, "r²SCAN": -3.19, "PBEsol": -3.05}, "principal_values_in_HSE06_MHz": [-10.0, -1.37, -1.33], "axis_of_b_in_HSE06": "-0.50 0.22 0.84", "quadrupole_coupling_eQVzz/h_MHz": {"HSE06": -5.48, "DD-PBE0": -5.57, "r²SCAN": -5.24, "PBEsol": -5.2}, "η_in_HSE06": 0.18}, {"nucleus": "²⁹Si", "count": 1, "place_Å": "0.77 2.84 -1.52", "from_the_nearest_atom_with_the_most_spin_Å": 3.7, "neighbours": "4 O at 1.60 to 1.62 Å", "spin_on_each_atom": {"HSE06": 0.003, "DD-PBE0": 0.003, "r²SCAN": 0.003, "PBEsol": 0.004}, "spin_in_its_sphere_in_HSE06": {"s": 0.001, "p": 0.001, "d": 0.001}, "isotropic_a_MHz": {"HSE06": -6.12, "DD-PBE0": -5.37, "r²SCAN": -6.77, "PBEsol": -7.78}, "axial_b_MHz": {"HSE06": -0.83, "DD-PBE0": -0.8, "r²SCAN": -0.9, "PBEsol": -0.93}, "principal_values_in_HSE06_MHz": [-7.79, -5.44, -5.12], "axis_of_b_in_HSE06": "0.57 0.71 -0.41"}], "agreement_between_methods": {"about": "Each is against HSE06. The overlap is 1 − Σ|s − s′|/Σ(|s| + |s′|) over all atoms, and is 1 where their spins are the same. The counts and the mean are over the shells above that have a principal value of 5 MHz or more in HSE06, and the mean is of the changes' sizes, in the principal value whose axis lies nearest to that of HSE06's largest.", "DD-PBE0": {"overlap_of_the_atoms'_spins": 0.99, "shells_with_the_same_sign_of_a": "8 of 8", "same_strongest_shell": true, "mean_change_in_the_largest_principal_value_percent": 4}, "r²SCAN": {"overlap_of_the_atoms'_spins": 0.98, "shells_with_the_same_sign_of_a": "8 of 8", "same_strongest_shell": true, "mean_change_in_the_largest_principal_value_percent": 13}, "PBEsol": {"overlap_of_the_atoms'_spins": 0.95, "shells_with_the_same_sign_of_a": "7 of 8", "same_strongest_shell": true, "mean_change_in_the_largest_principal_value_percent": 14}}, "host_crystal": {"space_group": "P3_221", "primitive_cell_Å": ["4.9192 0.0000 0.0000", "-2.4596 4.2602 0.0000", "0.0000 0.0000 5.4160"], "supercell_matrix": [[-2, 1, 0], [-2, -3, 0], [2, 1, 2]], "nearest_image_Å": 13}, "run_times": ["a rough start in PBEsol or PBEsol+U, an HSE06 relaxation, and the couplings in HSE06 and then in the three other methods, in VASP (145 atoms): 5,201 s on 16 vCPUs (AMD EPYC)."]}